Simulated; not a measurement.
{"formula": "MgPdCuAg", "space_group": "F-43m", "property": "orbital make-up of the electronic states", "method": {"name": "r²SCAN, with Löwdin's projections of the states", "program": "our DFT code", "known_error": "In our tests on 61 crystals, our DFT code and VASP agreed within 0.05 eV on a centre and 1 point on a share nine times in ten, but another choice of orbitals often changes a share by 10 to 60% of itself, and typically moves a centre by 0.1 eV, or by 0.3 for an early metal's d and 0.7 for a metal's p."}, "notes": ["Our DFT code projects the states on free atoms' orbitals, made orthogonal by Löwdin's method, and our own script averages over energy, so counts and shares are approximate.", "A shell's centre is the mean energy of the middle 80% of its filled states, over all its element's atoms, and its marks are the means around their 10% and 90% points. Its count includes its share of the bonds, so a formally empty shell has one too.", "Energies are from the Fermi level, and states are counted down to −12 eV. A shell may have gaps between its marks, so its centre is a mean and needn't be a level. Weight in a distant band can pull a mark far out, and the centre too.", "Densities of states are of both spins, and are converged to about 5%, except beside narrow peaks and in dips. Those at the Fermi level are averaged over about 0.1 eV, so beside a steep edge they take in its tail."], "caution": "Some of these results are doubtful; see the notes after them.", "values": {"filled_shells": {"Pd 4d": {"electrons_per_atom": 9.6, "centre_eV": -2.98, "lower_mark_eV": -4.6, "upper_mark_eV": -1.7}, "Cu 3d": {"electrons_per_atom": 9.8, "centre_eV": -2.49, "lower_mark_eV": -3.9, "upper_mark_eV": -1.7}, "Ag 4d": {"electrons_per_atom": 9.9, "centre_eV": -5.44, "lower_mark_eV": -6.0, "upper_mark_eV": -3.7}}, "states_at_the_fermi_level_per_eV_per_atom": 0.32, "mean_states_per_eV_per_atom_in_ranges_from_the_fermi_level": {"−1.5 to 0 eV": 0.33, "−0.3 to 0 eV": 0.34, "0 to 0.3 eV": 0.32, "0 to 1.5 eV": 0.29}, "shares_at_the_fermi_level_percent": {"Pd 4d": 15, "Cu 3d": 7, "Ag 4d": 3, "the rest": 75}, "states_at_the_fermi_level_per_eV_per_atom_of_its_element": {"Pd 4d": 0.19, "Cu 3d": 0.091, "Ag 4d": 0.043}}, "structure": {"cell": {"a": 6.218}, "sites": [["Mg", "4a", 0, 0, 0], ["Pd", "4c", 0.25, 0.25, 0.25], ["Cu", "4b", 0.5, 0.5, 0.5], ["Ag", "4d", 0.75, 0.75, 0.75]], "relaxed_in": "r²SCAN", "starting_structure": "a calculated one from the Alexandria database"}, "ground_state": {"method": "r²SCAN", "program": "our DFT code", "energy_above_hull_meV_per_atom": 107, "magnetic_order": "none"}, "notes_on_the_results": {"notes": ["Within 1.5 eV of the Fermi level the density of states, per eV and atom and averaged over about 0.1 eV, is highest (0.50) at −1.40 eV. Within 1.5 eV of the Fermi level it is lowest (0.23) at −0.90 eV.", "The rest of the states lies in shells that aren't named, such as most elements' outer s, or in no orbital, as between the atoms. At the Fermi level it is so large that the named shells are a poor description. Most metals' empty p shells aren't projected on, so their neighbours' counts and shares take in part of that weight."]}, "run_times": {"this_property": ["Our DFT code, r²SCAN single point with density of states (4 atoms, 10×10×10 k-mesh, 18×18×18 k-mesh for the density of states): 22 s on 4 vCPUs (Intel Xeon)."]}}